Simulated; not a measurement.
{"material": "amorphous In₇₂Ga₁₂Sn₉Zn₇ oxide", "nominal_atomic_percent": {"Ga": 4.78, "In": 28.69, "O": 60.16, "Sn": 3.59, "Zn": 2.79}, "how_its_cells_were_made": "The learned potential PET-MAD-S 1.6 cooled 6 melts of about 100 atoms (starting temperature 3200 to 3400 K) at 71 to 220 K/ps, with its pressure corrected to DFT's, to 45% of their starting temperature, and then to 300 K in a few ps. VASP, in r²SCAN+rVV10 without spin, then relaxed each glass's atoms and volume at 0 K. Springs kept the hot anions from pairing. So fast a quench leaves more disorder than a real glass has, and the composition may really crystallise or unmix.", "cell": "Number 2 of 6. One cell's values scatter about the glass's.", "atoms_in_the_cell": {"Ga": 5, "In": 29, "O": 62, "Sn": 4, "Zn": 3}, "structure": {"method": "A learned potential's quench, last relaxed in r²SCAN+rVV10 by our DFT code.", "cubic_cell_side_angstrom": 11.04, "positions_angstrom": {"Ga": [[11.04, 4.94, 5.37], [2.5, 10.45, 5.8], [7.61, 4.37, 2.61], [10.32, 10.76, 4.88], [2.58, 5.83, 4.21]], "In": [[0.1, 9.82, 7.95], [0.07, 2.58, 9.05], [5.17, 7.86, 10.82], [9.58, 7.3, 6.22], [0.11, 6.03, 8.98], [5.43, 10.2, 8.41], [8.22, 1.01, 9.01], [1.31, 3.36, 1.91], [8.5, 4.21, 8.15], [1.67, 2.4, 5.63], [7.94, 5.98, 10.94], [4.48, 8.89, 4.17], [6.31, 2.58, 0.35], [1.62, 0.23, 2.82], [6.35, 7.17, 7.63], [3.25, 7.82, 7.05], [7.03, 1.0, 3.4], [4.27, 2.82, 2.96], [5.72, 4.49, 5.35], [7.44, 7.32, 3.51], [8.84, 2.61, 5.54], [5.42, 2.73, 8.27], [1.6, 7.63, 0.27], [7.35, 10.05, 0.78], [10.55, 6.05, 2.3], [4.68, 5.78, 1.96], [0.28, 0.04, 10.92], [9.35, 8.59, 9.94], [7.61, 9.84, 5.87]], "O": [[1.37, 5.25, 3.0], [4.72, 8.1, 8.77], [8.07, 9.18, 2.75], [7.14, 2.92, 9.38], [5.17, 9.73, 0.77], [4.76, 6.1, 6.67], [5.01, 1.29, 1.7], [6.08, 10.49, 4.53], [1.65, 5.65, 10.45], [7.14, 5.3, 4.14], [1.97, 6.33, 7.79], [3.04, 10.38, 4.02], [5.43, 7.51, 3.02], [9.53, 10.01, 0.5], [9.33, 10.34, 8.75], [5.87, 3.88, 2.04], [0.12, 1.42, 1.76], [8.04, 3.8, 0.73], [5.87, 5.95, 0.24], [6.59, 0.18, 10.1], [11.0, 10.19, 3.34], [10.09, 5.33, 6.92], [10.31, 7.78, 8.12], [2.27, 10.98, 0.86], [10.32, 6.37, 4.46], [7.74, 1.08, 1.45], [2.3, 2.21, 3.5], [0.35, 7.85, 1.88], [4.37, 3.4, 6.57], [7.05, 9.15, 7.71], [10.12, 4.31, 9.44], [4.14, 4.85, 3.87], [9.39, 2.21, 7.62], [9.75, 9.43, 6.0], [1.9, 4.68, 5.6], [0.79, 0.47, 5.62], [3.19, 1.03, 6.41], [8.41, 6.09, 2.06], [1.5, 2.76, 10.76], [3.69, 10.87, 9.31], [8.43, 2.81, 3.33], [6.09, 0.91, 7.38], [4.19, 4.57, 9.02], [4.42, 2.29, 10.28], [0.69, 9.08, 10.09], [5.66, 2.25, 4.44], [7.61, 6.0, 8.75], [8.62, 0.57, 4.95], [10.45, 4.06, 1.69], [1.72, 9.24, 6.9], [1.87, 3.07, 7.82], [0.85, 0.61, 8.89], [4.32, 9.5, 6.3], [9.91, 6.71, 10.71], [7.29, 3.66, 6.51], [3.5, 7.28, 0.93], [3.31, 4.08, 1.37], [10.79, 3.16, 5.05], [7.37, 8.21, 10.71], [9.75, 1.62, 10.5], [2.97, 7.46, 4.87], [7.56, 7.65, 5.63]], "Sn": [[4.13, 0.31, 0.17], [9.41, 2.38, 1.32], [2.95, 4.05, 10.46], [3.1, 4.76, 7.33]], "Zn": [[9.95, 9.1, 2.17], [5.06, 0.88, 5.71], [2.63, 1.11, 8.33]]}}, "density": {"method": "The volume that VASP's r²SCAN+rVV10 gave after the learned potential's quench.", "known_error": "It was 4% from the measured density (root mean square) in 45 oxide glasses and dense films.", "g_per_cm3": 6.59}, "thermal_conductivity": {"method": "Calculated by the harmonic theory of Allen and Feldman, in r²SCAN+rVV10 without spin, by our plane-wave PAW DFT code. That relaxed the cell's atoms again at its volume, to 0.003 eV/Å, and found its force constants by perturbation theory, at 500 eV and Γ. They were interpolated to 4×4×4 wavevectors, with the long-ranged forces of the Born charges. A mode's diffusivity sums its couplings to the others by the heat flux, and we gave that sum's delta function a Gaussian's standard deviation of 0.97 meV, which is four spacings of the lower half of the modes. The modes have Bose–Einstein statistics, and the structure is frozen at every temperature. Anharmonicity, the long free paths of sound waves, any electrons' heat and a film's interfaces are left out.", "known_error": "It usually reads low, and it failed its check on films. For about 55 bulk oxide glasses at room temperature, it gave a median 0.8 of the measured value, and 0.65 to 1.1 for eight in ten. About a quarter of those were measured as diffusivities, which we multiplied by our own heat capacities. For 19 oxide and nitride films the median was 0.8 too, but that range was 0.5 to 1.6, and it predicted the changes between one laboratory's films no better than assuming none. In–Zn and In–Ga–Zn oxides read 0.45 to 0.75, and no oxide of Hf or Zr could be checked. Other temperatures are nearly unchecked, and the cold values can be much lower still, as Si₃N₄'s was at 100 K.", "at_300_k_w_per_m_k": 0.776, "along_x_y_and_z_at_300_k_w_per_m_k": [0.781, 0.814, 0.732], "by_temperature_w_per_m_k": {"100 K": 0.442, "150 K": 0.576, "200 K": 0.669, "250 K": 0.732, "300 K": 0.776, "400 K": 0.828, "500 K": 0.856, "600 K": 0.872}}, "dielectric_response": {"method": "Perturbation theory in r²SCAN+rVV10 by our DFT code, on a shifted 2×2×2 mesh, with the ions' part from the harmonic modes at Γ. One soft mode can dominate that part in a cell.", "known_error": "These weren't themselves checked against measurements. In 356 oxide cells both constants were a median 2% above those of a method in VASP, whose static constant erred by about 25% against measured oxides. That one was 1.6 to 1.8 times too high for five of nine films with much La or Zr, and only 0.4 to 0.6 of the four highest measured constants, those of Nb₂O₅, SrTa₂O₆, LaLuO₃ and a bismuth borate.", "electronic_dielectric_constant": 4.45, "static_dielectric_constant": 15.9, "mean_born_charges_e": {"Ga": 2.85, "In": 3.28, "O": -2.12, "Sn": 3.95, "Zn": 2.15}}, "notes_on_the_results": {"remarks": ["2 of the 6 melts showed Bragg peaks at first, and ended amorphous only when cooled again, faster."]}, "run_times": ["r²SCAN+rVV10 relaxation, perturbation theory with a field and Allen–Feldman sums in our DFT code (103 atoms): 854 s on 16 vCPUs (AMD EPYC)."]}